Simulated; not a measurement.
{"series": "O, at the vacancy that N133 leaves in a stack of Si₃N₄ on the polar faces of Al₀.₂₅Ga₀.₇₅N, and in stacks of the same bonding, by the channel's share of Al", "what_changes": "the channel's share of Al", "about": "These values are gathered from the members' own records, and the series may have further members that aren't given here. A pair of members is compared in the methods that have both. The methods disagree on it if two put it in opposite orders, each by more than any stated margin, and it's otherwise too close to tell if one is within that margin. Signs are counted likewise. A percentage is null where the mean size is within the margin. Agreement between methods doesn't show that they're right.", "quantities": [{"quantity": "the binding energy against the free atoms or radicals, in eV, with the Fermi level at mid-gap in the material that each member names", "methods_and_checks": [{"for": ["0%: a vacancy of N, with GaN"], "about": "Plane-wave PAW DFT, with waves that fade out about a cutoff of 510 eV and end at 561, the one k-point (¼, ¼, ¼) and 0.01 eV of Gaussian smearing. The meta-GGA r²SCAN and the screened hybrid HSE06 each relaxed all the atoms, at a fixed lattice. The learned potential PET-MAD proposed the forms. Each defect is in its lowest held charge, and a group such as OH is whole unless a note says otherwise. A layer's band edges are calculated apart, in the same functional on a k-mesh, and lined up by the potential at its inner atoms. They are the bulk material's, and lack a thin layer's confinement, though a monolayer's are those of the lone sheet. A crystal's have r²SCAN's shift from spin–orbit coupling, which nothing else has, and a glass's lie in the tails of its bands. Against 10 measured activation energies of H₂'s reaction with dangling bonds and of the H's loss, with zero-point terms, HSE06 was 0.35 eV off on average (16% of their size). That missed our marks, but beat predicting no change between like cases. The others' mean misses were: HISS 0.36 eV (17%), r²SCAN 0.39 eV (18%). At the Si and Ge of a channel, its barriers counted from H₂ in the gas were on average 0.33 eV too low (21%), and its energies to free an H atom 0.48 eV too high (18%). Some of the measured barriers count from H₂ dissolved in the oxide, which could move that first error by 0.1 eV (6%) either way. Those are all in Si, SiGe, SiC or SiO₂, and no other material's, passivant's or step's energy was checked. r²SCAN's anharmonic X–H stretches were on average 2.6% from 12 measured ones, some of them on free surfaces. That failed our check, as it did no better between like cases than predicting no change. Against 10 measured levels of dangling bonds at Si and SiC under SiO₂, HSE06 was 0.58 eV off on average (28% of the gap). That failed our check, as it did no better between like cases than predicting no change. On Si its +1/0 levels were on average 0.31 eV too low (28%), and its 0/−1 levels 0.13 eV too high (12%). On SiC those of a C adatom over a second-layer C, which may not be the measured centre, were 2.01 eV too high (62%). On the hollow site, which was tried afterwards, its +1/0 level was 0.43 eV too low (13%), and its 0/−1 level 0.92 eV too high (28%). Against 46 measured levels of main-group defects in bulk crystals, placed in the middle of such stacks' channels, HSE06 gave a value for 43, and was 0.13 eV off on average (7% of the gap). That missed our marks, but beat predicting no change between like cases. Against 24 measured levels of transition metals placed likewise, HSE06 was 0.18 eV off on average (13% of the gap). That passed our check. Against 9 measured levels in insulators, which are less surely assigned, HSE06 gave a value for 7, and was 0.54 eV off on average (8% of the insulator's calculated gap), mostly too low. That missed our marks, but beat predicting no change between like cases. Against 36 measured valence offsets at insulators, HSE06 was 0.73 eV off on average (36% of their size), mostly too low. That missed our marks, but beat predicting no change between like cases. HSE06's isotropic hyperfine couplings were a median of 22% from 9 measured ones. That missed our marks, but beat predicting no change between like cases. For Si₃N₄ on the polar faces of GaN, the HSE06 barrier for holes from amorphous Si₃N₄ into GaN, at its (0001) face, is 0.10 eV (23%) over the median of 4 laboratories' measurements, which span 1.6 eV. For Si₃N₄ on the polar faces of GaN, the HSE06 barrier for holes from GaN into amorphous Si₃N₄, at its (000-1) face, is 0.51 eV (11% of the latter layer's calculated gap) under the median of 2 laboratories' measurements. At the nitride's K centre (a dangling bond on Si with three N behind it), HSE06 had the neutral's spin on that Si, as measured, at 6 of 6 sites, and the measured negative U at 2 of 6 sites (with no value at 1). The mean of its two levels was 1.22 eV too low (27% of the gap). This is no independent check. "}, {"for": ["25%: a vacancy of N, with Al₀.₂₅Ga₀.₇₅N"], "about": "Plane-wave PAW DFT, with waves that fade out about a cutoff of 510 eV and end at 561, the one k-point (¼, ¼, ¼) and 0.01 eV of Gaussian smearing. The meta-GGA r²SCAN and the screened hybrid HSE06 each relaxed all the atoms, at a fixed lattice. The learned potential PET-MAD proposed the forms. Each defect is in its lowest held charge, and a group such as OH is whole unless a note says otherwise. A layer's band edges are calculated apart, in the same functional on a k-mesh, and lined up by the potential at its inner atoms. They are the bulk material's, and lack a thin layer's confinement, though a monolayer's are those of the lone sheet. A crystal's have r²SCAN's shift from spin–orbit coupling, which nothing else has, and a glass's lie in the tails of its bands. Against 10 measured activation energies of H₂'s reaction with dangling bonds and of the H's loss, with zero-point terms, HSE06 was 0.35 eV off on average (16% of their size). That missed our marks, but beat predicting no change between like cases. The others' mean misses were: HISS 0.36 eV (17%), r²SCAN 0.39 eV (18%). At the Si and Ge of a channel, its barriers counted from H₂ in the gas were on average 0.33 eV too low (21%), and its energies to free an H atom 0.48 eV too high (18%). Some of the measured barriers count from H₂ dissolved in the oxide, which could move that first error by 0.1 eV (6%) either way. Those are all in Si, SiGe, SiC or SiO₂, and no other material's, passivant's or step's energy was checked. r²SCAN's anharmonic X–H stretches were on average 2.6% from 12 measured ones, some of them on free surfaces. That failed our check, as it did no better between like cases than predicting no change. Against 10 measured levels of dangling bonds at Si and SiC under SiO₂, HSE06 was 0.58 eV off on average (28% of the gap). That failed our check, as it did no better between like cases than predicting no change. On Si its +1/0 levels were on average 0.31 eV too low (28%), and its 0/−1 levels 0.13 eV too high (12%). On SiC those of a C adatom over a second-layer C, which may not be the measured centre, were 2.01 eV too high (62%). On the hollow site, which was tried afterwards, its +1/0 level was 0.43 eV too low (13%), and its 0/−1 level 0.92 eV too high (28%). Against 46 measured levels of main-group defects in bulk crystals, placed in the middle of such stacks' channels, HSE06 gave a value for 43, and was 0.13 eV off on average (7% of the gap). That missed our marks, but beat predicting no change between like cases. Against 24 measured levels of transition metals placed likewise, HSE06 was 0.18 eV off on average (13% of the gap). That passed our check. Against 9 measured levels in insulators, which are less surely assigned, HSE06 gave a value for 7, and was 0.54 eV off on average (8% of the insulator's calculated gap), mostly too low. That missed our marks, but beat predicting no change between like cases. Against 36 measured valence offsets at insulators, HSE06 was 0.73 eV off on average (36% of their size), mostly too low. That missed our marks, but beat predicting no change between like cases. HSE06's isotropic hyperfine couplings were a median of 22% from 9 measured ones. That missed our marks, but beat predicting no change between like cases. For Si₃N₄ on the polar faces of Al₀.₂₅Ga₀.₇₅N, the HSE06 barrier for holes from Al₀.₂₅Ga₀.₇₅N into amorphous Si₃N₄, at its (0001) face, is 0.83 eV (19% of the latter layer's calculated gap) under one laboratory's measurement. For Si₃N₄ on the polar faces of Al₀.₂₅Ga₀.₇₅N, the HSE06 barrier for electrons from Al₀.₂₅Ga₀.₇₅N into amorphous Si₃N₄, at its (0001) face, is 0.70 eV (94%) over one laboratory's measurement. At the nitride's K centre (a dangling bond on Si with three N behind it), HSE06 had the neutral's spin on that Si, as measured, at 6 of 6 sites, and the measured negative U at 2 of 6 sites (with no value at 1). The mean of its two levels was 1.22 eV too low (27% of the gap). This is no independent check. "}], "members": [{"member": "0%: a vacancy of N, with GaN", "note": "At mid-gap HSE06 has the charge +1 when bare, and +1 with the passivant. ", "HSE06": 7.79, "HISS": 8.08, "r²SCAN": 8.12}, {"member": "25%: a vacancy of N, with Al₀.₂₅Ga₀.₇₅N", "note": "At mid-gap HSE06 has the charge +1 when bare, and +1 with the passivant.", "HSE06": 7.77, "HISS": 8.06, "r²SCAN": 8.11}], "agreement": {"margin": 0.05, "all methods": {"on_each_member's_sign": {"agree": 2, "disagree": 0}, "on_each_pair's_order": {"agree": 0, "disagree": 0, "too_close_to_tell": 1}}, "HISS against HSE06": {"on_each_member's_sign": {"agree": 2, "disagree": 0}, "on_each_pair's_order": {"agree": 0, "disagree": 0, "too_close_to_tell": 1}, "mean_difference": 0.29, "mean_absolute_difference_as_percent_of_the_mean_size": 3.7, "mean_absolute_difference_in_changes_between_members_as_percent_of_their_mean_size": null}, "r²SCAN against HSE06": {"on_each_member's_sign": {"agree": 2, "disagree": 0}, "on_each_pair's_order": {"agree": 0, "disagree": 0, "too_close_to_tell": 1}, "mean_difference": 0.335, "mean_absolute_difference_as_percent_of_the_mean_size": 4.3, "mean_absolute_difference_in_changes_between_members_as_percent_of_their_mean_size": null}}}, {"quantity": "the energy that passivation takes up, in eV, with atoms exchanged with their elements and the Fermi level at mid-gap in the material that each member names", "methods_and_checks": [{"for": ["0%: a vacancy of N, with GaN"], "about": "Plane-wave PAW DFT, with waves that fade out about a cutoff of 510 eV and end at 561, the one k-point (¼, ¼, ¼) and 0.01 eV of Gaussian smearing. The meta-GGA r²SCAN and the screened hybrid HSE06 each relaxed all the atoms, at a fixed lattice. The learned potential PET-MAD proposed the forms. Each defect is in its lowest held charge, and a group such as OH is whole unless a note says otherwise. A layer's band edges are calculated apart, in the same functional on a k-mesh, and lined up by the potential at its inner atoms. They are the bulk material's, and lack a thin layer's confinement, though a monolayer's are those of the lone sheet. A crystal's have r²SCAN's shift from spin–orbit coupling, which nothing else has, and a glass's lie in the tails of its bands. Against 10 measured activation energies of H₂'s reaction with dangling bonds and of the H's loss, with zero-point terms, HSE06 was 0.35 eV off on average (16% of their size). That missed our marks, but beat predicting no change between like cases. The others' mean misses were: HISS 0.36 eV (17%), r²SCAN 0.39 eV (18%). At the Si and Ge of a channel, its barriers counted from H₂ in the gas were on average 0.33 eV too low (21%), and its energies to free an H atom 0.48 eV too high (18%). Some of the measured barriers count from H₂ dissolved in the oxide, which could move that first error by 0.1 eV (6%) either way. Those are all in Si, SiGe, SiC or SiO₂, and no other material's, passivant's or step's energy was checked. r²SCAN's anharmonic X–H stretches were on average 2.6% from 12 measured ones, some of them on free surfaces. That failed our check, as it did no better between like cases than predicting no change. Against 10 measured levels of dangling bonds at Si and SiC under SiO₂, HSE06 was 0.58 eV off on average (28% of the gap). That failed our check, as it did no better between like cases than predicting no change. On Si its +1/0 levels were on average 0.31 eV too low (28%), and its 0/−1 levels 0.13 eV too high (12%). On SiC those of a C adatom over a second-layer C, which may not be the measured centre, were 2.01 eV too high (62%). On the hollow site, which was tried afterwards, its +1/0 level was 0.43 eV too low (13%), and its 0/−1 level 0.92 eV too high (28%). Against 46 measured levels of main-group defects in bulk crystals, placed in the middle of such stacks' channels, HSE06 gave a value for 43, and was 0.13 eV off on average (7% of the gap). That missed our marks, but beat predicting no change between like cases. Against 24 measured levels of transition metals placed likewise, HSE06 was 0.18 eV off on average (13% of the gap). That passed our check. Against 9 measured levels in insulators, which are less surely assigned, HSE06 gave a value for 7, and was 0.54 eV off on average (8% of the insulator's calculated gap), mostly too low. That missed our marks, but beat predicting no change between like cases. Against 36 measured valence offsets at insulators, HSE06 was 0.73 eV off on average (36% of their size), mostly too low. That missed our marks, but beat predicting no change between like cases. HSE06's isotropic hyperfine couplings were a median of 22% from 9 measured ones. That missed our marks, but beat predicting no change between like cases. For Si₃N₄ on the polar faces of GaN, the HSE06 barrier for holes from amorphous Si₃N₄ into GaN, at its (0001) face, is 0.10 eV (23%) over the median of 4 laboratories' measurements, which span 1.6 eV. For Si₃N₄ on the polar faces of GaN, the HSE06 barrier for holes from GaN into amorphous Si₃N₄, at its (000-1) face, is 0.51 eV (11% of the latter layer's calculated gap) under the median of 2 laboratories' measurements. At the nitride's K centre (a dangling bond on Si with three N behind it), HSE06 had the neutral's spin on that Si, as measured, at 6 of 6 sites, and the measured negative U at 2 of 6 sites (with no value at 1). The mean of its two levels was 1.22 eV too low (27% of the gap). This is no independent check. "}, {"for": ["25%: a vacancy of N, with Al₀.₂₅Ga₀.₇₅N"], "about": "Plane-wave PAW DFT, with waves that fade out about a cutoff of 510 eV and end at 561, the one k-point (¼, ¼, ¼) and 0.01 eV of Gaussian smearing. The meta-GGA r²SCAN and the screened hybrid HSE06 each relaxed all the atoms, at a fixed lattice. The learned potential PET-MAD proposed the forms. Each defect is in its lowest held charge, and a group such as OH is whole unless a note says otherwise. A layer's band edges are calculated apart, in the same functional on a k-mesh, and lined up by the potential at its inner atoms. They are the bulk material's, and lack a thin layer's confinement, though a monolayer's are those of the lone sheet. A crystal's have r²SCAN's shift from spin–orbit coupling, which nothing else has, and a glass's lie in the tails of its bands. Against 10 measured activation energies of H₂'s reaction with dangling bonds and of the H's loss, with zero-point terms, HSE06 was 0.35 eV off on average (16% of their size). That missed our marks, but beat predicting no change between like cases. The others' mean misses were: HISS 0.36 eV (17%), r²SCAN 0.39 eV (18%). At the Si and Ge of a channel, its barriers counted from H₂ in the gas were on average 0.33 eV too low (21%), and its energies to free an H atom 0.48 eV too high (18%). Some of the measured barriers count from H₂ dissolved in the oxide, which could move that first error by 0.1 eV (6%) either way. Those are all in Si, SiGe, SiC or SiO₂, and no other material's, passivant's or step's energy was checked. r²SCAN's anharmonic X–H stretches were on average 2.6% from 12 measured ones, some of them on free surfaces. That failed our check, as it did no better between like cases than predicting no change. Against 10 measured levels of dangling bonds at Si and SiC under SiO₂, HSE06 was 0.58 eV off on average (28% of the gap). That failed our check, as it did no better between like cases than predicting no change. On Si its +1/0 levels were on average 0.31 eV too low (28%), and its 0/−1 levels 0.13 eV too high (12%). On SiC those of a C adatom over a second-layer C, which may not be the measured centre, were 2.01 eV too high (62%). On the hollow site, which was tried afterwards, its +1/0 level was 0.43 eV too low (13%), and its 0/−1 level 0.92 eV too high (28%). Against 46 measured levels of main-group defects in bulk crystals, placed in the middle of such stacks' channels, HSE06 gave a value for 43, and was 0.13 eV off on average (7% of the gap). That missed our marks, but beat predicting no change between like cases. Against 24 measured levels of transition metals placed likewise, HSE06 was 0.18 eV off on average (13% of the gap). That passed our check. Against 9 measured levels in insulators, which are less surely assigned, HSE06 gave a value for 7, and was 0.54 eV off on average (8% of the insulator's calculated gap), mostly too low. That missed our marks, but beat predicting no change between like cases. Against 36 measured valence offsets at insulators, HSE06 was 0.73 eV off on average (36% of their size), mostly too low. That missed our marks, but beat predicting no change between like cases. HSE06's isotropic hyperfine couplings were a median of 22% from 9 measured ones. That missed our marks, but beat predicting no change between like cases. For Si₃N₄ on the polar faces of Al₀.₂₅Ga₀.₇₅N, the HSE06 barrier for holes from Al₀.₂₅Ga₀.₇₅N into amorphous Si₃N₄, at its (0001) face, is 0.83 eV (19% of the latter layer's calculated gap) under one laboratory's measurement. For Si₃N₄ on the polar faces of Al₀.₂₅Ga₀.₇₅N, the HSE06 barrier for electrons from Al₀.₂₅Ga₀.₇₅N into amorphous Si₃N₄, at its (0001) face, is 0.70 eV (94%) over one laboratory's measurement. At the nitride's K centre (a dangling bond on Si with three N behind it), HSE06 had the neutral's spin on that Si, as measured, at 6 of 6 sites, and the measured negative U at 2 of 6 sites (with no value at 1). The mean of its two levels was 1.22 eV too low (27% of the gap). This is no independent check. "}], "members": [{"member": "0%: a vacancy of N, with GaN", "note": "At mid-gap HSE06 has the charge +1 when bare, and +1 with the passivant. ", "HSE06": -5.07, "HISS": -5.55, "r²SCAN": -5.29}, {"member": "25%: a vacancy of N, with Al₀.₂₅Ga₀.₇₅N", "note": "At mid-gap HSE06 has the charge +1 when bare, and +1 with the passivant.", "HSE06": -5.05, "HISS": -5.53, "r²SCAN": -5.28}], "agreement": {"margin": 0.05, "all methods": {"on_each_member's_sign": {"agree": 2, "disagree": 0}, "on_each_pair's_order": {"agree": 0, "disagree": 0, "too_close_to_tell": 1}}, "HISS against HSE06": {"on_each_member's_sign": {"agree": 2, "disagree": 0}, "on_each_pair's_order": {"agree": 0, "disagree": 0, "too_close_to_tell": 1}, "mean_difference": -0.48, "mean_absolute_difference_as_percent_of_the_mean_size": 9.5, "mean_absolute_difference_in_changes_between_members_as_percent_of_their_mean_size": null}, "r²SCAN against HSE06": {"on_each_member's_sign": {"agree": 2, "disagree": 0}, "on_each_pair's_order": {"agree": 0, "disagree": 0, "too_close_to_tell": 1}, "mean_difference": -0.225, "mean_absolute_difference_as_percent_of_the_mean_size": 4.4, "mean_absolute_difference_in_changes_between_members_as_percent_of_their_mean_size": null}}}, {"quantity": "the level +1/−1 with the passivant, in eV over the valence edge of the material that each member names", "methods_and_checks": [{"for": ["0%: a vacancy of N, with GaN"], "about": "Plane-wave PAW DFT, with waves that fade out about a cutoff of 510 eV and end at 561, the one k-point (¼, ¼, ¼) and 0.01 eV of Gaussian smearing. The meta-GGA r²SCAN and the screened hybrid HSE06 each relaxed all the atoms, at a fixed lattice. The learned potential PET-MAD proposed the forms. Each defect is in its lowest held charge, and a group such as OH is whole unless a note says otherwise. A layer's band edges are calculated apart, in the same functional on a k-mesh, and lined up by the potential at its inner atoms. They are the bulk material's, and lack a thin layer's confinement, though a monolayer's are those of the lone sheet. A crystal's have r²SCAN's shift from spin–orbit coupling, which nothing else has, and a glass's lie in the tails of its bands. Against 10 measured activation energies of H₂'s reaction with dangling bonds and of the H's loss, with zero-point terms, HSE06 was 0.35 eV off on average (16% of their size). That missed our marks, but beat predicting no change between like cases. The others' mean misses were: HISS 0.36 eV (17%), r²SCAN 0.39 eV (18%). At the Si and Ge of a channel, its barriers counted from H₂ in the gas were on average 0.33 eV too low (21%), and its energies to free an H atom 0.48 eV too high (18%). Some of the measured barriers count from H₂ dissolved in the oxide, which could move that first error by 0.1 eV (6%) either way. Those are all in Si, SiGe, SiC or SiO₂, and no other material's, passivant's or step's energy was checked. r²SCAN's anharmonic X–H stretches were on average 2.6% from 12 measured ones, some of them on free surfaces. That failed our check, as it did no better between like cases than predicting no change. Against 10 measured levels of dangling bonds at Si and SiC under SiO₂, HSE06 was 0.58 eV off on average (28% of the gap). That failed our check, as it did no better between like cases than predicting no change. On Si its +1/0 levels were on average 0.31 eV too low (28%), and its 0/−1 levels 0.13 eV too high (12%). On SiC those of a C adatom over a second-layer C, which may not be the measured centre, were 2.01 eV too high (62%). On the hollow site, which was tried afterwards, its +1/0 level was 0.43 eV too low (13%), and its 0/−1 level 0.92 eV too high (28%). Against 46 measured levels of main-group defects in bulk crystals, placed in the middle of such stacks' channels, HSE06 gave a value for 43, and was 0.13 eV off on average (7% of the gap). That missed our marks, but beat predicting no change between like cases. Against 24 measured levels of transition metals placed likewise, HSE06 was 0.18 eV off on average (13% of the gap). That passed our check. Against 9 measured levels in insulators, which are less surely assigned, HSE06 gave a value for 7, and was 0.54 eV off on average (8% of the insulator's calculated gap), mostly too low. That missed our marks, but beat predicting no change between like cases. Against 36 measured valence offsets at insulators, HSE06 was 0.73 eV off on average (36% of their size), mostly too low. That missed our marks, but beat predicting no change between like cases. HSE06's isotropic hyperfine couplings were a median of 22% from 9 measured ones. That missed our marks, but beat predicting no change between like cases. For Si₃N₄ on the polar faces of GaN, the HSE06 barrier for holes from amorphous Si₃N₄ into GaN, at its (0001) face, is 0.10 eV (23%) over the median of 4 laboratories' measurements, which span 1.6 eV. For Si₃N₄ on the polar faces of GaN, the HSE06 barrier for holes from GaN into amorphous Si₃N₄, at its (000-1) face, is 0.51 eV (11% of the latter layer's calculated gap) under the median of 2 laboratories' measurements. At the nitride's K centre (a dangling bond on Si with three N behind it), HSE06 had the neutral's spin on that Si, as measured, at 6 of 6 sites, and the measured negative U at 2 of 6 sites (with no value at 1). The mean of its two levels was 1.22 eV too low (27% of the gap). This is no independent check. "}, {"for": ["25%: a vacancy of N, with Al₀.₂₅Ga₀.₇₅N"], "about": "Plane-wave PAW DFT, with waves that fade out about a cutoff of 510 eV and end at 561, the one k-point (¼, ¼, ¼) and 0.01 eV of Gaussian smearing. The meta-GGA r²SCAN and the screened hybrid HSE06 each relaxed all the atoms, at a fixed lattice. The learned potential PET-MAD proposed the forms. Each defect is in its lowest held charge, and a group such as OH is whole unless a note says otherwise. A layer's band edges are calculated apart, in the same functional on a k-mesh, and lined up by the potential at its inner atoms. They are the bulk material's, and lack a thin layer's confinement, though a monolayer's are those of the lone sheet. A crystal's have r²SCAN's shift from spin–orbit coupling, which nothing else has, and a glass's lie in the tails of its bands. Against 10 measured activation energies of H₂'s reaction with dangling bonds and of the H's loss, with zero-point terms, HSE06 was 0.35 eV off on average (16% of their size). That missed our marks, but beat predicting no change between like cases. The others' mean misses were: HISS 0.36 eV (17%), r²SCAN 0.39 eV (18%). At the Si and Ge of a channel, its barriers counted from H₂ in the gas were on average 0.33 eV too low (21%), and its energies to free an H atom 0.48 eV too high (18%). Some of the measured barriers count from H₂ dissolved in the oxide, which could move that first error by 0.1 eV (6%) either way. Those are all in Si, SiGe, SiC or SiO₂, and no other material's, passivant's or step's energy was checked. r²SCAN's anharmonic X–H stretches were on average 2.6% from 12 measured ones, some of them on free surfaces. That failed our check, as it did no better between like cases than predicting no change. Against 10 measured levels of dangling bonds at Si and SiC under SiO₂, HSE06 was 0.58 eV off on average (28% of the gap). That failed our check, as it did no better between like cases than predicting no change. On Si its +1/0 levels were on average 0.31 eV too low (28%), and its 0/−1 levels 0.13 eV too high (12%). On SiC those of a C adatom over a second-layer C, which may not be the measured centre, were 2.01 eV too high (62%). On the hollow site, which was tried afterwards, its +1/0 level was 0.43 eV too low (13%), and its 0/−1 level 0.92 eV too high (28%). Against 46 measured levels of main-group defects in bulk crystals, placed in the middle of such stacks' channels, HSE06 gave a value for 43, and was 0.13 eV off on average (7% of the gap). That missed our marks, but beat predicting no change between like cases. Against 24 measured levels of transition metals placed likewise, HSE06 was 0.18 eV off on average (13% of the gap). That passed our check. Against 9 measured levels in insulators, which are less surely assigned, HSE06 gave a value for 7, and was 0.54 eV off on average (8% of the insulator's calculated gap), mostly too low. That missed our marks, but beat predicting no change between like cases. Against 36 measured valence offsets at insulators, HSE06 was 0.73 eV off on average (36% of their size), mostly too low. That missed our marks, but beat predicting no change between like cases. HSE06's isotropic hyperfine couplings were a median of 22% from 9 measured ones. That missed our marks, but beat predicting no change between like cases. For Si₃N₄ on the polar faces of Al₀.₂₅Ga₀.₇₅N, the HSE06 barrier for holes from Al₀.₂₅Ga₀.₇₅N into amorphous Si₃N₄, at its (0001) face, is 0.83 eV (19% of the latter layer's calculated gap) under one laboratory's measurement. For Si₃N₄ on the polar faces of Al₀.₂₅Ga₀.₇₅N, the HSE06 barrier for electrons from Al₀.₂₅Ga₀.₇₅N into amorphous Si₃N₄, at its (0001) face, is 0.70 eV (94%) over one laboratory's measurement. At the nitride's K centre (a dangling bond on Si with three N behind it), HSE06 had the neutral's spin on that Si, as measured, at 6 of 6 sites, and the measured negative U at 2 of 6 sites (with no value at 1). The mean of its two levels was 1.22 eV too low (27% of the gap). This is no independent check. "}], "members": [{"member": "0%: a vacancy of N, with GaN", "HSE06": 3.79, "HISS": 4.22, "TASK": 3.47}, {"member": "25%: a vacancy of N, with Al₀.₂₅Ga₀.₇₅N", "HSE06": 4.03, "HISS": 4.48, "TASK": 3.72}], "agreement": {"margin": 0.05, "HISS against HSE06": {"on_each_member's_sign": {"agree": 2, "disagree": 0}, "on_each_pair's_order": {"agree": 1, "disagree": 0}, "mean_difference": 0.44, "mean_absolute_difference_as_percent_of_the_mean_size": 11.3, "mean_absolute_difference_in_changes_between_members_as_percent_of_their_mean_size": 8.3}, "TASK against HSE06": {"on_each_member's_sign": {"agree": 2, "disagree": 0}, "on_each_pair's_order": {"agree": 1, "disagree": 0}, "mean_difference": -0.315, "mean_absolute_difference_as_percent_of_the_mean_size": 8.1, "mean_absolute_difference_in_changes_between_members_as_percent_of_their_mean_size": 4.2}}}]}